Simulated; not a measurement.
{"formula": "MoO2", "space_group": "P2_1/c", "property": "relaxed structure and ground state", "method": {"name": "r²SCAN", "program": "ABINIT 10.8.3", "in_general": "The crystal is relaxed with density functional theory in ABINIT, a plane-wave PAW code, using r²SCAN, a meta-GGA functional, with spin. DFT starts from a learned potential's guess (PET-MAD or PET-OMat) where that lies near the starting structure, and from the starting structure too where the guess goes far. A few collinear magnetic orders are tried wherever a moment survives, and the relaxation keeps the starting symmetry unless such an order lowers it. All this is at 0 K, for perfectly ordered crystals, without zero-point energy, spin–orbit coupling, a Hubbard U or long-range dispersion forces. ABINIT's PAW files are the JTH set, which was made with PBE.", "caveats": ["With this program's PAW files, the formation energies of some oxides, nitrides and fluorides lay 0.04 to 0.07 eV per atom from another program's in tests."]}, "structure": {"cell": {"a": 5.543, "b": 4.877, "c": 5.641, "beta": 120.18}, "sites": [["Mo", "4e", 0.2299, 0.0078, 0.2133], ["O", "4e", 0.1122, 0.7181, 0.3773], ["O", "4e", 0.39, 0.1972, 0.5921]], "relaxed_in": "r²SCAN", "starting_structure": "a calculated one from the Materials Project", "before_relaxation": {"space_group": "P2_1/c", "cell": {"a": 5.541, "b": 4.869, "c": 5.641, "beta": 120.18}, "sites": [["Mo", "4e", 0.2299, 0.0078, 0.2132], ["O", "4e", 0.1118, 0.719, 0.3777], ["O", "4e", 0.3906, 0.1979, 0.5917]]}}, "values": {"volume_Å3_per_atom": 10.99, "density_g_per_cm3": 6.45, "formation_energy_eV_per_atom": -2.098, "band_gap_eV": 0.0, "magnetic_order": "none"}, "notes_on_the_results": {"notes": ["Relaxed MoO₂: space group P2_1/c, 12 atoms in the primitive cell, 10.99 Å³ per atom, 6.45 g/cm³", "Neighbours: Mo has 6 O at 1.97 to 2.08 Å and 1 Mo at 2.48 Å [MoO₆ octahedron, angles 83 to 103°]. O1 has 3 Mo (1 at 1.97, 1 at 1.98 and 1 at 2.00 Å). O2 has 3 Mo (1 at 1.98, 1 at 2.07 and 1 at 2.08 Å).", "Formation energy: −2.098 eV per atom, from bcc Mo (space group Im-3m) and O₂ molecules.", "Magnetism: no moments. No lower state came from starting with parallel or opposed spins.", "Band gap (r²SCAN): none, so it is a metal. Its electrons could fill whole bands, but these overlap the next by at least 0.91 eV. The density of states at the Fermi level, averaged over about 0.1 eV, is 0.16 per eV per atom."]}, "run_times": {"this_calculation": ["ABINIT, r²SCAN single point, 10 runs: from 2.7 min (12 atoms, 32 k-points, spin-polarised, light settings) to 18 min (24 atoms, 48 k-points, spin-polarised, light settings) on 16 vCPUs, summing to 77 min.", "The learned potential PET-OMat, finite-difference Hessian to precondition DFT's relaxation, 2 runs (12 atoms): 8 to 9 s each on 4 vCPUs (AMD EPYC).", "ABINIT, r²SCAN relaxation, 2 runs (12 atoms): 11 min (144 k-points, 4 steps) and 15 min (336 k-points, 3 steps) on 16 vCPUs (AMD EPYC).", "ABINIT, r²SCAN single point with band energies (12 atoms, 320 k-points, bands at 281 k-points): 9.3 min on 16 vCPUs (AMD EPYC).", "Together these used 30 vCPU-hours."]}}